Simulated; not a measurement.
{"material": "amorphous La₂Hf₂O₇", "defect": "H in place of O", "method": "These results are calculated by density functional theory, in the hybrid HSE06 unless a key names another functional. The film is modelled by 6 periodic cells, with no surface, which were chosen from 8 for a low energy and a wide gap. First the learned potential PET-MAD-S 1.6 quenched them from the melt at about 80 K/ps, with springs to keep hot anions from pairing. r²SCAN then aged each by keeping whichever of over 100 local disturbances lowered it, and r²SCAN+rVV10 relaxed it to zero stress. Plain r²SCAN then relaxed its atoms once more. Each site is a random O atom of a cell. The film only relaxes about the defect, and isn't melted or annealed with it, so an impurity that was there during growth may be bonded otherwise. Our plane-wave PAW DFT code relaxed each charge at fixed volume and spin, first in r²SCAN (500 eV) from distorted starts and from the neighbouring charges' structures, and then in HSE06 (450 eV) from the best of those, at Γ. Spin–orbit coupling and zero-point motion are left out. Charged cells have Kumagai and Oba's correction, and vertical levels that of Gake et al., both in our own code, with the film's dielectric constants from perturbation theory in r²SCAN, at Γ in one to three of its cells.", "known_error": "In our tests, mostly on vacancies, H and main-group guests in oxides and nitrides, a site's thermodynamic level in HSE06 moved by 0.05 eV in VASP at the same structures (root mean square), by 0.2 in a cell four times as large, and by 0.2 with 60% more starts, which moved a mean of six sites by 0.1. Most hardly moved, and a few by 1 eV or more. Those starts moved HSE06's vertical levels by 0.4 eV, and formation energies in both HSE06 and r²SCAN by 0.2, apart from two sites in Si₃N₄. Where we compared them, HSE06's gaps of such cells lay from about 1.5 eV under measured ones (SiO₂ and AlN) to about 1 over (Nb₂O₅), so whether a level near an edge is in a real film's gap isn't settled.", "check_against_measurements": "In HSE06, eleven vertical levels in amorphous oxides were 0.9 eV from measured absorption, photoemission and detrapping energies (root mean square), which misses our bar of 0.6, though an absorption also has the attraction that these leave out. The error in a change was 1.2 eV, against 2.1 for predicting none. HSE06's thermodynamic levels in two silicate glasses failed against redox potentials in melts: under 80% of pairs were in order, and changes were worse than predicting none. A melt compensates each charge and these cells don't, and the errors follow the defect's charge, by about 1 eV for each unit.", "definitions": "A level is the Fermi level at which two relaxed charges are equal in energy, whatever barrier lies between them. A vertical level keeps the atoms of its first charge, and has no attraction between electron and hole. Each method's edges are its own highest filled and lowest empty levels of the same cell with nothing added. They can be tail states, and they and the film's own traps can lie on the miscoordinated atoms that a fast quench leaves. U is the level at which a charge gains an electron less that at which it loses one. It is given only at sites where every carrier is on or beside the defect, so its mean needn't be the difference of the mean levels. A carrier counts as spread if under about half of it lies in a sphere of 15 atoms' volume. So small a cell can't hold a shallow, hydrogen-like state. A state with no unpaired electron is spin-restricted. Each method has its own state of each charge, which is the lowest that it found, except that one with a spread carrier has to be 0.7 eV lower to count, and one with a carrier trapped elsewhere 0.5 eV. Charges that weren't tried can be lower, as the film itself can trap further carriers. A bond is any contact within 0.45 Å of the covalent radii's sum that no third atom bridges at over 80°. Formation energies have the Fermi level at the method's own valence edge, and exchange atoms with H₂ molecules and O₂ molecules. They leave out what the glass itself gained, where undoing the defect shows a gain. An atom's spin or share is that in its Voronoi cell.", "charges_tried": ["+1", "0", "−1"], "site": "1 of 6", "place_angstrom": [4.84, 4.4, 10.46], "bonds_of_the_O_that_was_there_in_r2scan": "Hf at 2.16, Hf at 2.16, Hf at 2.19, La at 2.54 Å", "the_host_cells_atoms_by_number_of_bonds_in_r2scan": {"Hf": {"6": 19, "7": 1}, "La": {"5": 1, "6": 3, "7": 10, "8": 6}, "O": {"3": 19, "4": 50, "5": 1}}, "structure_before_relaxing_made_from_the_r2scan_host": {"lattice_angstrom": [[11.608, 0.095, 0.041], [0.098, 11.899, -0.053], [0.039, -0.054, 11.783]], "positions_angstrom": {"Hf1": [2.3, 10.76, 7.06], "Hf2": [0.79, 4.84, 4.9], "Hf3": [5.36, 8.16, 6.42], "Hf4": [9.33, 5.96, 0.59], "Hf5": [12.0, 3.34, 2.04], "Hf6": [7.18, 4.64, 6.72], "Hf7": [10.53, 9.94, 8.45], "Hf8": [11.01, 7.3, 10.28], "Hf9": [6.46, 11.43, 2.83], "Hf10": [2.31, 1.45, 9.1], "Hf11": [8.48, 4.21, 9.74], "Hf12": [7.86, 10.2, 6.38], "Hf13": [11.11, 9.93, 4.59], "Hf14": [5.86, 2.86, 3.51], "Hf15": [9.37, 4.67, 3.54], "Hf16": [5.29, 5.91, 8.94], "Hf17": [5.64, 5.4, 0.43], "Hf18": [10.75, 1.04, 11.01], "Hf19": [11.95, 11.83, 1.99], "Hf20": [5.27, 2.53, 9.49], "La21": [11.95, 7.47, 2.62], "La22": [5.07, 8.8, 0.74], "La23": [3.11, 9.66, 3.96], "La24": [3.27, 1.43, 1.13], "La25": [8.85, 1.22, 4.67], "La26": [11.21, 3.37, 7.79], "La27": [3.75, 5.93, 3.11], "La28": [5.24, 10.35, 9.31], "La29": [2.32, 4.95, -1.04], "La30": [9.91, 7.21, 6.02], "La31": [0.83, 1.23, 5.16], "La32": [8.38, 0.95, 8.76], "La33": [7.75, 7.97, 9.56], "La34": [5.32, 0.71, 6.45], "La35": [3.8, 4.11, 6.44], "La36": [8.78, 10.27, 12.15], "La37": [7.78, 2.22, 0.89], "La38": [1.71, 7.23, 7.32], "La39": [1.63, 10.26, 10.71], "La40": [7.38, 8.02, 3.5], "O41": [5.92, 3.92, 1.78], "O42": [-0.69, 1.63, 12.9], "O43": [8.58, 3.53, 7.79], "O44": [11.54, 5.56, 6.75], "O45": [3.67, 5.67, 0.75], "O46": [4.19, 15.46, 3.96], "O47": [1.38, 4.94, 2.91], "O48": [5.87, 10.18, 6.88], "O49": [3.82, 1.71, 10.62], "O50": [5.62, 1.35, 1.9], "O51": [7.48, 5.73, 8.66], "O52": [8.1, 0.23, 2.09], "O53": [2.48, 5.85, 5.37], "O54": [5.7, 3.97, 8.1], "O55": [7.17, 2.68, 10.26], "O56": [1.06, -1.17, 5.42], "O57": [7.46, 10.51, 4.42], "O58": [8.72, 0.52, 11.18], "O59": [1.48, 3.27, 9.17], "O60": [9.97, 2.69, 9.98], "O61": [3.13, 11.29, 8.85], "O62": [11.04, 11.21, 0.35], "O63": [1.2, 12.61, 10.5], "O64": [1.77, 3.29, 0.6], "O65": [10.79, 6.0, 4.16], "O66": [0.92, 9.56, 8.04], "O67": [3.4, 5.74, 8.36], "O68": [8.04, 3.09, 3.33], "O69": [9.97, 9.96, 6.36], "O70": [3.36, 8.91, 6.64], "O71": [5.82, 6.83, 1.88], "O72": [8.41, 5.35, 5.27], "O73": [10.23, 4.37, 1.59], "O74": [0.47, -2.08, 2.81], "O75": [10.11, 7.82, 8.42], "O76": [3.9, 2.15, 7.91], "O77": [10.5, -0.09, 9.21], "O78": [8.98, 7.74, 11.55], "O79": [10.99, 9.3, 10.36], "O80": [1.21, 6.81, 9.69], "O81": [12.95, 1.63, 2.8], "O82": [5.53, 7.96, 8.49], "O83": [10.8, 11.91, 3.81], "O84": [3.54, 11.6, 5.65], "O85": [11.29, 6.77, 0.47], "O86": [1.33, 0.75, 7.48], "O87": [7.07, 9.62, 1.88], "O88": [7.77, 0.34, 6.58], "O89": [7.76, 4.86, -0.12], "O90": [0.42, 8.12, 5.25], "O91": [6.01, 0.71, 8.83], "O92": [3.73, 9.47, 10.88], "O93": [9.95, 5.5, 10.23], "O94": [1.49, 3.3, 5.99], "O95": [6.71, 9.75, -0.85], "O96": [11.01, 3.4, 4.01], "O97": [6.22, 1.01, 4.32], "O98": [8.61, 6.21, 2.43], "O99": [5.6, 6.07, 6.63], "O100": [8.39, 10.16, 8.48], "O101": [2.1, 11.41, 1.05], "O102": [6.24, 3.32, 5.58], "O103": [7.49, 8.18, 6.09], "O104": [-1.85, 8.52, 3.77], "O105": [2.62, 7.84, 2.62], "O106": [5.87, 6.81, 10.77], "O107": [10.42, 1.79, 6.3], "O108": [4.63, 10.61, 2.49], "O109": [5.01, 8.07, 4.44], "H110": [4.84, 4.4, 10.46]}}, "gap_in_hse06_ev": 5.25, "gap_in_r2scan_ev": 4.15, "levels": [{"charges": "+1/0", "above_valence_edge_in_hse06_ev": 4.66, "below_conduction_edge_in_hse06_ev": 0.58, "above_valence_edge_in_r2scan_ev": 3.81, "notes_on_hse06": ["Here the spin changes on the atoms beside the H, and hardly on the H itself."]}, {"charges": "0/−1", "above_valence_edge_in_hse06_ev": 4.05, "below_conduction_edge_in_hse06_ev": 1.2, "above_valence_edge_in_r2scan_ev": 3.41, "notes_on_hse06": ["Here the spin changes on the atoms beside the H, and hardly on the H itself."]}, {"charges": "+1/−1", "above_valence_edge_in_hse06_ev": 4.36, "below_conduction_edge_in_hse06_ev": 0.89, "above_valence_edge_in_r2scan_ev": 3.61}], "u_by_charge_in_hse06_ev": {"0": -0.61}, "states_in_hse06": [{"charge": "+1", "unpaired_electrons": 0, "lowest_of_the_charges_tried_at_fermi_levels": "below 4.36 eV", "formation_energy_in_hse06_ev": 1.14, "formation_energy_in_r2scan_ev": 2.09, "correction_included_in_hse06_ev": 0.03, "bonds_of_the_added_H": "Hf at 2.21, Hf at 2.21, Hf at 2.27, La at 2.65 Å", "unpaired_electrons_tried_in_either_method": [0], "starts": {"HSE06": 2, "r²SCAN": 8}, "largest_force_ev_per_angstrom": 0.028, "relaxed_positions_of_atoms_that_moved_over_0.15_angstrom": {"O45": [3.74, 5.4, 0.67], "O49": [3.78, 1.92, 10.61]}}, {"charge": "0", "unpaired_electrons": 1, "carriers": "on or beside the defect", "formation_energy_in_hse06_ev": 5.8, "formation_energy_in_r2scan_ev": 5.9, "bonds_of_the_added_H": "Hf at 2.12, Hf at 2.17, La at 2.66 Å", "atoms_with_most_spin": [{"atom": "Hf16", "spin": 0.2, "from_the_added_atom_angstrom": 3.8, "bonds": "O at 1.98, O at 2.05, O at 2.08, O at 2.10, O at 2.26, O at 2.26 Å"}, {"atom": "La29", "spin": 0.13, "from_the_added_atom_angstrom": 3.7, "bonds": "O at 2.34, O at 2.38, O at 2.39, O at 2.41, O at 2.68 Å"}, {"atom": "H110", "spin": 0.13}, {"atom": "Hf20", "spin": 0.1, "from_the_added_atom_angstrom": 2.1, "bonds": "O at 2.03, O at 2.03, O at 2.05, O at 2.05, H at 2.12, O at 2.17 Å"}], "other_minima": [{"uncorrected_energy_over_this_in_hse06_ev": -0.09, "unpaired_electrons": 1, "carriers": "some trapped elsewhere in the film"}], "unpaired_electrons_tried_in_either_method": [1], "starts": {"HSE06": 2, "r²SCAN": 9}, "largest_force_ev_per_angstrom": 0.033, "relaxed_positions_of_atoms_that_moved_over_0.15_angstrom": {"La37": [7.58, 2.25, 0.87], "O41": [5.9, 4.24, 2.19], "O45": [3.71, 5.42, 0.64], "O46": [4.13, 15.43, 4.1], "O50": [5.54, 1.48, 2.01], "O54": [5.69, 4.03, 8.3], "O102": [6.17, 3.31, 5.73], "H110": [5.45, 3.26, 11.56]}}, {"charge": "−1", "unpaired_electrons": 0, "carriers": "on or beside the defect", "lowest_of_the_charges_tried_at_fermi_levels": "above 4.36 eV", "formation_energy_in_hse06_ev": 9.85, "formation_energy_in_r2scan_ev": 9.31, "correction_included_in_hse06_ev": 0.12, "bonds_of_the_added_H": "Hf at 2.12, Hf at 2.18, La at 2.51 Å", "other_minima": [{"uncorrected_energy_over_this_in_hse06_ev": 0.56, "unpaired_electrons": 2, "carriers": "some trapped elsewhere in the film"}], "unpaired_electrons_tried_in_either_method": [0, 2], "starts": {"HSE06": 3, "r²SCAN": 16}, "largest_force_ev_per_angstrom": 0.02, "relaxed_positions_of_atoms_that_moved_over_0.15_angstrom": {"Hf20": [5.3, 2.58, 9.64], "La37": [7.56, 2.24, 0.86], "O41": [5.88, 4.21, 2.16], "O45": [3.67, 5.41, 0.68], "O46": [4.13, 15.42, 4.09], "O50": [5.53, 1.43, 2.02], "H110": [5.48, 3.1, 11.68]}}]}